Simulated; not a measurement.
{"formula": "Mn(BH4)2", "space_group": "I4_1/acd", "property": "refractive index and optical absorption", "method": {"name": "r²SCAN by independent particles, moved to HSE06's gap, without excitons, local fields, phonons or spin–orbit coupling", "program": "dft", "known_error": "We have no test on magnets, and in our tests on 54 other crystals with direct gaps over 1.2 eV, it missed the refractive index measured below the gap by 3% on average."}, "notes": ["In a magnet one shift for all transitions is crude, and those within an ion's own shell, which colour many such crystals, are missing.", "The onsets share the error of HSE06's gap. We have no test on such salts of divalent manganese, and in our tests on ten ionic halides without moments, to which it gave 4 to 6 eV, HSE06 was 1.1 to 2.6 eV narrower than the measured band gap.", "The remaining notes are on the crystal's structure and ground state.", "r²SCAN can choose the wrong magnetic order, or give one to a crystal that really has none."], "caution": "The crystal's structure or ground state is in some doubt; see the notes after the results.", "structure": {"origin_choice": 2, "cell": {"a": 7.684, "c": 12.105}, "sites": [["Mn", "8a", 0, 0.25, 0.375], ["B", "16e", 0.0213, 0, 0.25], ["H", "32g", 0.0742, 0.0071, 0.831], ["H", "32g", 0.115, 0.1271, 0.2377]], "relaxed_in": "r²SCAN", "starting_structure": "a calculated one from the Materials Cloud three-dimensional crystals database, as copied in the data set Massive Atomic Diversity"}, "values": {"refractive_index_at_long_wavelengths": 1.71, "electronic_permittivity": 2.91, "refractive_index_at_589_nm": 1.73, "refractive_index_at_589_nm_by_polarisation": {"across c": 1.72, "along c": 1.75}, "birefringence_at_long_wavelengths": 0.022, "birefringence_at_589_nm": 0.024, "abbe_number": 40, "onset_of_direct_absorption_at_1_per_μm_eV": 5.53, "onset_above_band_gap_eV": 0.17, "onset_of_direct_absorption_at_10_per_μm_eV": 5.74, "direct_absorption_at_589_nm_per_μm": 0, "efficiency_of_an_ideal_solar_cell_0.5_μm_thick_by_direct_absorption_percent": 0.0}, "ground_state": {"method": "r²SCAN", "program": "dft", "energy_above_hull_meV_per_atom": 0, "magnetic_order": "antiferromagnetic"}, "notes_on_the_results": {"notes": ["Every transition is moved up by 1.80 eV, which makes the least direct gap 5.35 eV, as in HSE06. That is also its band gap.", "The transition across r²SCAN's least direct gap, at Γ, is forbidden or nearly so: its Kane energy 2|p|²/m is under 0.01 eV. The first transition at that point whose mean Kane energy is 1 eV or more lies 2.32 eV higher.", "Some polarisation reaches 1 per μm at 5.48 eV, and at 5.56 eV all of them do, a spread of 0.08 eV. By axis, it is first reached at 5.56 eV across c and 5.48 eV along c.", "Up to 12 eV, the mean ε₂, smoothed by 0.1 eV, has peaks of 2.2 at 6.4 eV, 2.8 at 8.1 eV and 5.1 at 11.5 eV.", "The remaining notes are on the crystal's structure and ground state.", "Without a U, the gap in r²SCAN of a compound with moments on an open d shell can be several times too narrow."]}, "run_times": {"this_property": ["HSE06 single point with band energies (44 atoms, 16 k-points, bands at 2 k-points, spin-polarised): 31 s on 16 vCPUs (AMD EPYC).", "r²SCAN single point with independent-particle optics (44 atoms, 5×5×5 k-mesh, 173 bands, k·p interpolation between the k-points, spin-polarised): 38 s on 16 vCPUs (AMD EPYC).", "r²SCAN single point with independent-particle optics (44 atoms, 5×5×5 k-mesh, 1 k-point for the optics, 83 empty bands, spin-polarised): 24 s on 16 vCPUs (AMD EPYC).", "Together these used 25 vCPU-minutes."]}}